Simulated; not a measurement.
{"formula": "CuAg2Zn3", "space_group": "C2/m", "property": "plasma frequency and Fermi velocity", "method": {"name": "r²SCAN", "program": "The DFT code and BoltzTraP2 26.3.1", "known_error": "In our tests on 28 metals, its plasma frequencies missed the measured ones by 13% in the median and were mostly too high, most of all in the magnets Fe and FeSn, at 1.7 and 2.6 times the measured."}, "notes": ["BoltzTraP2 interpolated the bands from 7385 irreducible k-points. The sums over the Fermi surface are at 300 K, without spin–orbit coupling. The plasma frequency is Drude's, unscreened. All electrons are taken to have one mean free path λ, which isn't calculated. Correlations that make electrons heavier are left out."], "values": {"plasma_frequency_eV": 8.32, "rms_fermi_velocity_1e5_m_per_s": 12.3, "resistivity_times_mean_free_path_1e-16_ohm_m2": 9.05, "lowest_plasma_frequency_eV": 8.08, "highest_plasma_frequency_eV": 8.66, "resistivity_times_mean_free_path_along_best_axis_1e-16_ohm_m2": 8.85, "resistivity_times_mean_free_path_along_worst_axis_1e-16_ohm_m2": 9.41}, "structure": {"cell": {"a": 4.812, "b": 8.414, "c": 8.882, "beta": 100.99}, "sites": [["Cu", "4g", 0, 0.3327, 0], ["Ag", "2a", 0, 0, 0], ["Ag", "2d", 0, 0.5, 0.5], ["Ag", "4h", 0, 0.1658, 0.5], ["Zn", "4i", 0.2692, 0, 0.7619], ["Zn", "8j", 0.2451, 0.3255, 0.7616]], "relaxed_in": "r²SCAN", "starting_structure": "a calculated one from the Alexandria database"}, "ground_state": {"method": "r²SCAN", "program": "dft", "energy_above_hull_meV_per_atom": 70, "magnetic_order": "none"}, "notes_on_the_results": {"notes": ["The plasma frequency is 8.66 eV at 6° from c, 8.22 along b and 8.08 at 6° from the normal to the bc plane, with a root mean square of 8.32. On their own k-mesh, these sums have 0.26 states per eV and atom at the Fermi level.", "The resistivity times λ is 8.85 × 10⁻¹⁶ Ω m² at 17° from [10−1], 8.91 along b and 9.41 at 16° from [101], with a harmonic mean of 9.05."]}, "run_times": {"this_property": ["r²SCAN single point with band energies, 18 runs (12 atoms, 320 k-points): from 11 s (bands at 141 k-points) to 63 s (bands at 820 k-points) on 16 vCPUs, summing to 14 min.", "BoltzTraP2, band interpolation and Boltzmann transport, 4 runs (12 atoms, 8 bands): from 11 s (330 irreducible k-points) to 51 s (2,458 irreducible k-points) on 4 vCPUs (AMD EPYC), summing to 93 s.", "BoltzTraP2, band interpolation and Boltzmann transport (12 atoms, 8 bands, 7,385 irreducible k-points): 2.4 min on 32 vCPUs (Intel Xeon).", "Together these used 5.0 vCPU-hours."]}}